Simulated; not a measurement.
{"subject": "Diffusion of one Mo adatom on bare TiN(111), ending in Ti", "series": ["Adatoms on bare TiN(111), ending in Ti, in which the adatom changes", "Mo adatoms on bare faces of compounds and semiconductors, in which the substrate changes"], "substrate": "The cell has Ti₄₈N₃₆O₁₂ and one adatom, in 10.35 × 10.35 Å at 120°, and is 23.7 Å high. The slab was cut from the bulk crystal, with 7 atomic layers, of which 4 are Ti. The lowest 3 are held at the bulk's places. A held layer of O covers its back. Its lattice constants are r²SCAN+rVV10's. This slab's lowest state is magnetic in r²SCAN+rVV10, and more weakly so in RPBE, which wasn't checked against a measurement. In rev-vdW-DF2 the slab's moments of over 0.3 μB are all parallel. The clean slab was relaxed in each semilocal method, also from one random shake, which found nothing lower by over 0.02 eV.", "method": {"rev-vdW-DF2": "Plane-wave PAW in the DFT code, with a cutoff of 510 eV (the middle of a smooth one), 3 × 3 k-points centred on Γ, Gaussian smearing of 0.15 eV extrapolated to zero, and a dipole correction. Spin is collinear, with a free moment. Each site and saddle is converged to 0.03 eV/Å on DFT's own forces, and each saddle's DFT curvature along its path is negative or nearly zero, unless a doubt says otherwise. Forces had an SCF tolerance of 1e-6 eV an atom, which is looser than the default. Each energy had the default, and the program's search for lower electronic states. In a magnetic slab that search keeps the order of the slab's moments.", "r²SCAN+rVV10": "Converged in the same way in the same cell, with a cutoff of 570 eV. Its points began at rev-vdW-DF2's, and it had no search of its own for other sites or paths.", "RPBE": "Converged in the same way in the same cell, with a cutoff of 510 eV. rev-vdW-DF2's points didn't give its barriers, so it had a search of its own, from those paths.", "search": "The learned potential PET-MAD-S v1.6.0 and then PET-OMAD-S v1.0.0, corrected to this case's 85 rev-vdW-DF2 points, proposed the structures. From 6 unlike places it found 2 sites and traced 2 paths between sites. Exchange with the surface's atoms isn't covered. Every energy here is DFT's, but which sites a saddle joins, and the stability of each point in other directions, rest on that corrected potential.", "left_out": "The energies have no zero-point or thermal part, and no spin–orbit coupling. The cell is neutral, and the surface has no defects but those named."}, "known_errors": ["Against 87 measured barriers on flat faces, mostly of metals, r²SCAN+rVV10's median error is 26% (0.08 eV), more often too high than too low, which misses our mark of 20%. Between cases that share an adatom or a substrate and differ by over 0.1 eV, it has the right order in 169 of 186 pairs, with a mean error of 47% of the mean difference. The measurements have errors too, and those of different laboratories sometimes differ severalfold. Only 9 of them aren't on metals (Ge(001), Si(001), TiO2(110), graphene), and there the median error is 31% (0.09 eV), or 26% in PBEsol.", "Against 26 measured adsorption energies of metal atoms, nearly all on metals, r²SCAN+rVV10's median error is 26% (0.53 eV; always guessing the measured median gives 15%), and it binds too strongly in 21. That misses our mark of 10%.", "A harder search from other starts, begun on another potential, was made for 19 random cases of this sort (4 slower ones, on the less symmetric faces above all, had not ended, and may do worse). It changed 1 of 18 barriers by over 0.03 eV (+0.12 eV), and 3 more had a value in only one of the searches. Rearranged structures are only met by chance, and it met one over 0.1 eV below the usual search's lowest in 4 of those cases. In one its lowest site was 0.1 eV (3%) lower.", "Thicker or wider slabs of this sort weren't tried with an adatom."], "meanings": "An adsorption energy is from the clean slab and the free atom, and is negative where the atom binds. A barrier for hopping is the highest saddle on the lowest route that was found from the adatom's lowest site to a copy of it, less that site's energy. A structure counts as rearranged, and not as a site, if an atom of the slab has left its place, or if the adatom lies over 2 Å below where it would touch the slab from above (by covalent radii).", "doubts": ["Some of these results are doubtful; see the notes after them."], "energies_eV": {"barrier for hopping, in the easiest direction": {"rev-vdW-DF2": 0.208, "r²SCAN+rVV10": 0.193, "RPBE": 0.202}, "adsorption energy": {"rev-vdW-DF2": -4.927, "r²SCAN+rVV10": -3.976, "RPBE": -3.922}}, "agreement_between_methods": ["The barrier for hopping spans 0.015 eV among these 3 methods, or 7% of their mean size.", "The adsorption energy spans 1.005 eV among these 3 methods, or 24% of their mean size.", "They agree on the sign of each energy that more than one of them gives."], "rates_per_second": {"about": "At 25, 100, 250 and 400 °C, for crossing one copy of that saddle from the site that its barrier counts from, by transition-state theory with no tunnelling or recrossing. Every method takes rev-vdW-DF2's prefactors, which treat the adatom alone, on a held slab, as a quantum harmonic oscillator. The prefactors haven't been checked against measurements, and an error of 0.1 eV in a barrier changes a rate 49-fold at 25 °C and 5.6-fold at 400 °C.", "hopping, in the easiest direction": {"prefactor": "2.6e12, 2.6e12, 2.6e12, 2.6e12 (from vibrations of 2.2, 2.3 and 6.1 THz at the site, and 2.1 and 5.8 THz across the saddle)", "rev-vdW-DF2": "7.9e8, 4.0e9, 2.5e10, 7.1e10", "r²SCAN+rVV10": "1.4e9, 6.4e9, 3.6e10, 9.2e10", "RPBE": "1.0e9, 4.8e9, 2.9e10, 7.9e10", "fastest_over_slowest": "1.8, 1.6, 1.4, 1.3"}}, "routes_in_rev-vdW-DF2": {"barrier for hopping, in the easiest direction": "Routes of this height span the whole plane. On the corrected potential one of them has 1 move, of 3.0 Å, and advances by (0.0, -3.0) Å."}, "sites_and_saddles_in_rev-vdW-DF2": {"lowest site": {"nearest_neighbours_A": "1 Ti at 2.47, 2 Ti at 2.48", "height_over_the_clean_slab's_outermost_atom_A": 1.85, "most_displaced_atom_of_the_slab": "Ti, by 0.08 Å", "adatom's_Bader_charge_e": -0.78, "adatom's_Hirshfeld_moment_muB_along_the_top_layer's": -0.26, "change_in_the_work_function_eV": -0.21, "atoms_around_the_adatom_A": "Mo 0.00 0.00 0.00; Ti 0.82 1.42 -1.85; Ti 0.82 -1.43 -1.85; Ti -1.65 0.00 -1.85; N 1.72 0.00 -3.02; N -0.86 1.49 -3.02; N -0.86 -1.49 -3.02; Ti 3.40 0.00 -1.82; Ti -1.70 2.94 -1.82; Ti -1.70 -2.95 -1.82"}, "saddle of the hop": {"energy_over_the_lowest_site_eV": 0.208, "nearest_neighbours_A": "1 Ti at 2.40, 1 Ti at 2.41, 1 Ti at 2.77", "height_over_the_clean_slab's_outermost_atom_A": 1.84, "most_displaced_atom_of_the_slab": "N, by 0.14 Å", "adatom's_Bader_charge_e": -0.79, "adatom's_Hirshfeld_moment_muB_along_the_top_layer's": -0.26, "change_in_the_work_function_eV": -0.21, "adatom's_rough_share_of_the_motion_along_the_path": 0.91, "atoms_around_the_adatom_A": "Mo 0.00 0.00 0.00; Ti -0.39 -1.43 -1.89; Ti -0.39 1.44 -1.88; Ti 2.09 0.01 -1.82; N 0.47 0.01 -3.09; Ti -2.92 0.01 -1.80; N -2.15 -1.48 -2.97; N -2.15 1.49 -2.96; Ti 2.17 -2.97 -1.83; Ti 2.17 2.98 -1.83"}, "other site 1": {"energy_over_the_lowest_site_eV": 0.18, "nearest_neighbours_A": "3 Ti at 2.49", "height_over_the_clean_slab's_outermost_atom_A": 1.84, "most_displaced_atom_of_the_slab": "N, by 0.14 Å", "adatom's_Bader_charge_e": -0.8, "adatom's_Hirshfeld_moment_muB_along_the_top_layer's": -0.16, "change_in_the_work_function_eV": -0.22, "atoms_around_the_adatom_A": "Mo 0.00 0.00 0.00; Ti -0.82 -1.43 -1.86; Ti -0.82 1.44 -1.86; Ti 1.66 0.00 -1.86; N 0.01 0.00 -3.09; Ti -3.41 0.00 -1.81; Ti 1.72 -2.96 -1.81; Ti 1.72 2.96 -1.81; N -2.60 -1.48 -2.94"}}, "in_the_other_searches": {"RPBE": {"lowest site": {"nearest_neighbours_A": "3 Ti at 2.51", "size_of_the_adatom's_moment_muB": 0.53}, "saddle of the easiest hop": {"nearest_neighbours_A": "2 Ti at 2.45, 1 Ti at 2.76", "size_of_the_adatom's_moment_muB": 0.68}}}, "clean_surface": {"work_function_eV": {"rev-vdW-DF2": 4.71, "r²SCAN+rVV10": 4.57, "RPBE": 4.34}, "top_layer's_d_band_centre_from_the_Fermi_level_eV": {"rev-vdW-DF2": {"Ti": 1.06}}, "largest_Hirshfeld_moment_of_an_atom_muB": {"rev-vdW-DF2": 0.62, "r²SCAN+rVV10": 0.79, "RPBE": 0.7}}, "free_atom": {"moment_muB": {"rev-vdW-DF2": 6.0, "r²SCAN+rVV10": 6.0, "RPBE": 6.0}}, "notes_on_the_results": {"doubts": ["For the lowest site, saddle of the hop and other site 1, the program warned in rev-vdW-DF2 that it couldn't confirm the electronic state as the lowest.", "For the lowest site, saddle of the hop and other site 1, the program warned in r²SCAN+rVV10 that it couldn't confirm the electronic state as the lowest.", "For the lowest site and saddle of the hop, the program warned in RPBE that it couldn't confirm the electronic state as the lowest."]}, "run_times": ["r²SCAN+rVV10 relaxation of a clean slab (96 atoms): 1,383 s on 16 vCPUs (AMD EPYC).", "rev-vdW-DF2 relaxation of a clean slab, 2 runs (96 atoms): 55 to 459 s each on 16 vCPUs (AMD EPYC).", "search for sites and paths on the learned potential PET-MAD-S v1.6.0 (97 atoms): 110 s on 8 vCPUs (AMD EPYC).", "rev-vdW-DF2 single points that steer the search in the DFT code, 3 runs (97 atoms): 380 to 954 s each on 16 vCPUs (AMD EPYC).", "search for sites and paths on the learned potential PET-OMAD-S v1.0.0, corrected to the DFT points so far, 34 runs (97 atoms): 176 to 959 s each on 8 vCPUs (AMD EPYC, Intel Xeon).", "rev-vdW-DF2 points that settle a minimum, and its search for lower states, in the DFT code, 2 runs (97 atoms): 1,127 to 2,295 s each on 16 vCPUs (AMD EPYC).", "rev-vdW-DF2 points that settle a saddle, and its search for lower states, in the DFT code, 8 runs (97 atoms): 1,253 to 5,837 s each on 16 vCPUs (AMD EPYC).", "rev-vdW-DF2 single point of a clean slab, with the search for lower states, in the DFT code (96 atoms): 538 s on 16 vCPUs (AMD EPYC).", "rev-vdW-DF2 states of a free atom in the DFT code (1 atoms): 24 s on 8 vCPUs (AMD EPYC).", "rev-vdW-DF2 single points for the adatom's vibrations in the DFT code, 2 runs (97 atoms): 664 to 691 s each on 16 vCPUs (AMD EPYC).", "r²SCAN+rVV10 single point of a clean slab, with the search for lower states, in the DFT code (96 atoms): 1,180 s on 16 vCPUs (AMD EPYC).", "r²SCAN+rVV10 states of a free atom in the DFT code (1 atoms): 34 s on 8 vCPUs (AMD EPYC).", "r²SCAN+rVV10 points that settle a minimum, and its search for lower states, in the DFT code (97 atoms): 2,100 s on 32 vCPUs (Intel Xeon).", "r²SCAN+rVV10 points that settle a saddle, and its search for lower states, in the DFT code (97 atoms): 7,624 s on 32 vCPUs (AMD EPYC).", "RPBE relaxation of a clean slab, 2 runs (96 atoms): 45 to 466 s each on 16 vCPUs (AMD EPYC).", "RPBE single point of a clean slab, with the search for lower states, in the DFT code (96 atoms): 516 s on 16 vCPUs (AMD EPYC).", "RPBE states of a free atom in the DFT code (1 atoms): 12 s on 8 vCPUs (AMD EPYC).", "RPBE points that settle a minimum, and its search for lower states, in the DFT code, 5 runs (97 atoms): 1,475 to 3,222 s each on 16 vCPUs (AMD EPYC).", "RPBE points that settle a saddle, and its search for lower states, in the DFT code, 6 runs (97 atoms): 893 to 5,914 s each on 16 vCPUs (AMD EPYC).", "RPBE single points that steer the search in the DFT code, 2 runs (97 atoms): 484 to 744 s each on 16 vCPUs (AMD EPYC).", "RPBE points that settle a saddle, and its search for lower states, in the DFT code, 11 runs (97 atoms): 84 to 507 s each on one H100.", "RPBE points that settle a minimum, and its search for lower states, in the DFT code, 7 runs (97 atoms): 71 to 120 s each on one H100.", "rev-vdW-DF2 points that settle a minimum, and its search for lower states, in the DFT code, 2 runs (97 atoms): 80 to 119 s each on one H100.", "r²SCAN+rVV10 points that settle a minimum, and its search for lower states, in the DFT code (97 atoms): 156 s on one H100.", "RPBE single points that steer the search in the DFT code, 3 runs (97 atoms): 26 to 34 s each on one H100."]}